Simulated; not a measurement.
{"material": "amorphous Be₂Tm₂O₅ on GaN", "family": "amorphous insulators on GaN and silicon carbide", "design": {"channel": "GaN", "host": "Tm", "guest": "Be", "share": 0.5, "nitrogen": 0}, "what": "one cell of amorphous Be₂Tm₂O₅", "formula": "Be26Tm26O65", "method": "Quenched from the melt with the learned potential PET-MAD, which also gave the vibrations, and relaxed with its cell in r²SCAN (our DFT code). The gap with vibrations is from one snapshot, so its difference from the gap at rest is noisy. A gap is at Γ. It passes over one filled level for every 20 anions, and up to as many empty ones that are spread over fewer than ten atoms. The optical permittivity is from r²SCAN in VASP.", "check_against_measurements": {"summary": "Barriers for holes were compared with 18 photoemission values from three groups, mostly of simple oxides on GaN. A change of insulator within one group's values was 0.63 eV off, against 1.03 eV for predicting no change, but among the metal oxides alone it was hardly better than predicting no change. Barriers for electrons failed the same check (1.6 eV off, no better than no change), and oxynitrides, the interface's own dipole and the other properties are unchecked.", "properties": {"barrier for holes": {"bar": "missed, with an error in a change of 0.63 eV, where 0.5 was allowed and predicting no change gives 1.03", "least_change_taken_as_resolved": "0.65 eV"}}, "failed": {"barrier for electrons": "an error in a change of 1.63 eV, against a bar of 0.50 and 1.60 for predicting no change"}}, "known_limit": "Against 12 measured cases on GaN and SiC, ten of this method's conduction edges were within about 0.8 eV, as often high as low. MgO's was about 3 eV too low, and that of an oxide of Al and Ti 1.5 eV too high. So a change in the barrier for electrons between insulators was no better than predicting none. Where our DFT code holds a lanthanide's 4f shell in the core, it uses pslibrary's PAW files with an added f projector. That projector was set by agreement with VASP, so a repeat in VASP isn't wholly independent.", "caveats": ["The learned potential treated Tm as Lu. DFT has Tm with its 4f shell in the core, so the edges leave out any 4f levels.", "By our own rule, a cell is partly crystallised if its cations' strongest Bragg peak is over half a perfect crystal's. Glassy ones have 0.15 to 0.4 of it, and some lie between.", "The hybrid's gaps of these glasses can miss those of real films by about 2 eV either way. Silica's is 9.9 eV against a measured 8.9 (Afanas'ev and Stesmans, 2000), and MgO's barriers on GaN are 2.3 eV for holes and 0.1 for electrons, against a measured 1.2 and 2.8 (Supardan and colleagues, 2019)."], "quench_ps": 14.7, "partly_crystallised": false, "density_g_cm3": 6.828, "optical_permittivity_zz": 3.335, "gap_ev": {"r2scan": 4.384, "hse06": 5.44, "dielectric_dependent_pbe0": 6.641, "dielectric_dependent_pbe0_with_vibrations": 6.459}, "cations": {"Be": {"anions_around": 3.577, "median_bond_angstrom": 1.608}, "Tm": {"anions_around": 6.577, "median_bond_angstrom": 2.242}}, "largest_force_left_ev_angstrom": 0.028, "structure_from_learned_potential": {"lattice_angstrom": [[11.103, 0.0, 0.0], [0.0, 11.103, 0.0], [0.0, 0.0, 11.103]], "sites_fractional": [["O", 0.2061, 0.6695, 0.3855], ["O", 0.3265, 0.8351, 0.8006], ["Tm", 0.4425, 0.919, 0.6614], ["O", 0.3198, 0.5759, 0.7781], ["Be", 0.0706, 0.7103, 0.3458], ["Be", 0.7293, 0.0144, 0.6864], ["Be", 0.438, 0.408, 0.4755], ["Be", 0.8066, 0.9089, 0.3559], ["O", 0.0746, 0.7496, 0.1989], ["Tm", 0.6007, 0.2727, 0.291], ["O", 0.3655, 0.0436, 0.0369], ["Be", 0.8757, 0.9921, 0.8048], ["Tm", 0.824, 0.1791, 0.4629], ["O", 0.6361, 0.925, 0.1054], ["Be", 0.8475, 0.6675, 0.4669], ["Tm", 0.2885, 0.7144, 0.2005], ["Be", 0.2307, 0.9864, 0.03], ["O", 0.3047, 0.8409, 0.5259], ["O", 0.5463, 0.2343, 0.6984], ["Be", 0.4175, 0.4943, 0.8322], ["O", 0.6282, 0.1652, 0.4733], ["Be", 0.0934, 0.8051, 0.0653], ["O", 0.0577, 0.7228, 0.9542], ["Be", 0.0708, 0.5814, 0.0051], ["O", 0.9195, 0.3105, 0.554], ["O", 0.9919, 0.9125, 0.0453], ["Be", 0.5324, 0.2231, 0.5631], ["Tm", 0.1832, 0.9504, 0.7411], ["O", 0.3569, 0.5374, 0.2534], ["O", 0.9052, 0.0229, 0.3815], ["O", 0.1447, 0.3134, 0.629], ["O", 0.7042, 0.6196, 0.4292], ["O", 0.5986, 0.774, 0.8528], ["Be", 0.9331, 0.8106, 0.957], ["O", 0.4251, 0.7021, 0.0452], ["O", 0.4828, 0.7496, 0.3554], ["O", 0.9156, 0.2539, 0.0767], ["O", 0.9594, 0.5315, 0.0783], ["O", 0.8131, 0.7626, 0.0143], ["Be", 0.4029, 0.8615, 0.4075], ["Tm", 0.6801, 0.6212, 0.9635], ["Tm", 0.1889, 0.4244, 0.7749], ["Tm", 0.9071, 0.418, 0.933], ["Tm", 0.3379, 0.4284, 0.0922], ["O", 0.8515, 0.0572, 0.6427], ["O", 0.152, 0.0489, 0.1456], ["O", 0.7988, 0.2914, 0.3118], ["O", 0.5237, 0.3847, 0.1472], ["Tm", 0.9757, 0.9196, 0.5478], ["O", 0.4984, 0.7189, 0.6339], ["Tm", 0.4369, 0.1653, 0.8468], ["Be", 0.6199, 0.3327, 0.0475], ["Tm", 0.2922, 0.6585, 0.5969], ["O", 0.0964, 0.8025, 0.6525], ["O", 0.1655, 0.4194, 0.3639], ["O", 0.484, 0.9602, 0.4733], ["O", 0.3001, 0.8923, 0.3065], ["O", 0.5163, 0.9901, 0.8359], ["Tm", 0.6246, 0.7961, 0.4879], ["Be", 0.7564, 0.8491, 0.1127], ["O", 0.2327, 0.844, 0.0521], ["Tm", 0.5491, 0.5839, 0.2807], ["O", 0.1239, 0.5567, 0.6359], ["Be", 0.0197, 0.983, 0.9273], ["O", 0.7389, 0.9992, 0.8307], ["O", 0.7102, 0.4274, 0.983], ["O", 0.4183, 0.2736, 0.5003], ["O", 0.6922, 0.4692, 0.6209], ["Tm", 0.0313, 0.4599, 0.5001], ["O", 0.1543, 0.0288, 0.9149], ["O", 0.2169, 0.1784, 0.3586], ["O", 0.6962, 0.2252, 0.1258], ["Be", 0.5733, 0.0448, 0.4084], ["Be", 0.1936, 0.3016, 0.2954], ["O", 0.0608, 0.527, 0.8667], ["O", 0.8236, 0.8148, 0.4715], ["Be", 0.5407, 0.6797, 0.7603], ["O", 0.0788, 0.8519, 0.4016], ["O", 0.0746, 0.2971, 0.87], ["O", 0.3514, 0.5113, 0.492], ["O", 0.5859, 0.2453, 0.9326], ["Tm", 0.0181, 0.9453, 0.2409], ["Be", 0.6325, 0.9057, 0.8041], ["Be", 0.793, 0.5464, 0.6742], ["Tm", 0.6511, 0.3727, 0.787], ["Be", 0.2165, 0.8278, 0.4168], ["Be", 0.8194, 0.2662, 0.178], ["Be", 0.2683, 0.5254, 0.3725], ["O", 0.9403, 0.0904, 0.8833], ["O", 0.9508, 0.8768, 0.8247], ["O", 0.8387, 0.8499, 0.228], ["Tm", 0.7643, 0.1578, 0.9531], ["Be", 0.6111, 0.9886, 0.2268], ["O", 0.6425, 0.9158, 0.6526], ["O", 0.8858, 0.609, 0.5941], ["Tm", 0.0935, 0.1989, 0.0309], ["O", 0.3615, 0.3768, 0.8875], ["O", 0.9561, 0.6246, 0.3743], ["O", 0.8191, 0.282, 0.8124], ["Tm", 0.3207, 0.0752, 0.2356], ["O", 0.3285, 0.0784, 0.6939], ["Be", 0.6605, 0.5027, 0.4932], ["Tm", 0.8744, 0.6495, 0.1954], ["O", 0.5447, 0.5472, 0.8234], ["O", 0.6732, 0.9556, 0.3498], ["Tm", 0.9846, 0.213, 0.7112], ["Tm", 0.2691, 0.6989, 0.9203], ["O", 0.5189, 0.0898, 0.2695], ["O", 0.6869, 0.622, 0.1588], ["Tm", 0.9973, 0.6673, 0.7457], ["Tm", 0.2469, 0.1824, 0.5468], ["Tm", 0.4761, 0.8856, 0.9914], ["O", 0.8155, 0.5627, 0.8121], ["O", 0.5661, 0.4331, 0.4119], ["O", 0.2223, 0.2915, 0.1527], ["O", 0.2092, 0.5717, 0.0558], ["O", 0.0905, 0.0669, 0.6162]]}, "structure_after_r2scan": {"lattice_angstrom": [[11.317, -0.028, 0.06], [-0.028, 10.999, 0.034], [0.06, 0.034, 11.071]], "sites_fractional": [["O", 0.2038, 0.6692, 0.3844], ["O", 0.3142, 0.8211, 0.7759], ["Tm", 0.4409, 0.9192, 0.6586], ["O", 0.3229, 0.5693, 0.7798], ["Be", 0.071, 0.7108, 0.3456], ["Be", 0.7293, 0.0124, 0.6873], ["Be", 0.438, 0.413, 0.4772], ["Be", 0.8086, 0.9134, 0.357], ["O", 0.0726, 0.7487, 0.1974], ["Tm", 0.6, 0.2754, 0.2921], ["O", 0.3646, 0.0405, 0.0358], ["Be", 0.872, 0.9884, 0.8049], ["Tm", 0.8208, 0.1803, 0.4644], ["O", 0.6475, 0.9331, 0.106], ["Be", 0.8485, 0.6687, 0.4672], ["Tm", 0.2804, 0.7141, 0.1988], ["Be", 0.2289, 0.986, 0.0295], ["O", 0.3068, 0.8419, 0.5208], ["O", 0.5458, 0.2348, 0.6996], ["Be", 0.4184, 0.4868, 0.8304], ["O", 0.6252, 0.1692, 0.4736], ["Be", 0.0916, 0.8045, 0.0623], ["O", 0.0565, 0.722, 0.9521], ["Be", 0.0692, 0.5806, 0.0029], ["O", 0.9213, 0.3103, 0.5533], ["O", 0.9917, 0.9127, 0.0444], ["Be", 0.5307, 0.2256, 0.5641], ["Tm", 0.18, 0.9507, 0.7402], ["O", 0.3559, 0.5394, 0.2522], ["O", 0.9067, 0.0261, 0.3804], ["O", 0.1409, 0.3159, 0.6314], ["O", 0.7089, 0.6208, 0.426], ["O", 0.5972, 0.7712, 0.8542], ["Be", 0.9338, 0.8097, 0.9564], ["O", 0.4214, 0.7083, 0.0472], ["O", 0.4884, 0.753, 0.3546], ["O", 0.9137, 0.248, 0.0806], ["O", 0.9585, 0.532, 0.0794], ["O", 0.8152, 0.7635, 0.0145], ["Be", 0.4052, 0.8618, 0.4049], ["Tm", 0.6848, 0.6203, 0.9614], ["Tm", 0.187, 0.4239, 0.7798], ["Tm", 0.9063, 0.4153, 0.9355], ["Tm", 0.3394, 0.428, 0.0923], ["O", 0.8506, 0.0552, 0.6438], ["O", 0.1551, 0.0474, 0.1473], ["O", 0.7942, 0.2926, 0.3124], ["O", 0.5232, 0.3852, 0.1454], ["Tm", 0.9764, 0.9201, 0.546], ["O", 0.502, 0.7181, 0.634], ["Tm", 0.4364, 0.1653, 0.8486], ["Be", 0.6197, 0.3299, 0.0478], ["Tm", 0.2916, 0.6629, 0.6026], ["O", 0.0925, 0.8048, 0.6482], ["O", 0.1686, 0.4188, 0.3662], ["O", 0.4848, 0.9611, 0.4712], ["O", 0.3043, 0.8905, 0.3022], ["O", 0.5113, 0.9843, 0.8373], ["Tm", 0.6267, 0.7974, 0.4873], ["Be", 0.7621, 0.8511, 0.1133], ["O", 0.2271, 0.8428, 0.0474], ["Tm", 0.5474, 0.5873, 0.2776], ["O", 0.1255, 0.5594, 0.6409], ["Be", 0.0185, 0.9848, 0.9264], ["O", 0.736, 0.9947, 0.8313], ["O", 0.7111, 0.4245, 0.9838], ["O", 0.4181, 0.2771, 0.5041], ["O", 0.6943, 0.4692, 0.6194], ["Tm", 0.0351, 0.4627, 0.5034], ["O", 0.1512, 0.0321, 0.9156], ["O", 0.2207, 0.1774, 0.3602], ["O", 0.6952, 0.224, 0.1278], ["Be", 0.5731, 0.0478, 0.4084], ["Be", 0.1964, 0.3012, 0.2972], ["O", 0.0553, 0.5245, 0.8667], ["O", 0.8239, 0.8173, 0.472], ["Be", 0.5412, 0.6765, 0.7604], ["O", 0.0831, 0.8546, 0.3993], ["O", 0.0701, 0.2947, 0.8735], ["O", 0.3508, 0.5151, 0.4926], ["O", 0.5869, 0.2402, 0.9336], ["Tm", 0.018, 0.9446, 0.2403], ["Be", 0.6277, 0.9042, 0.8018], ["Be", 0.7946, 0.5454, 0.6726], ["Tm", 0.6535, 0.3716, 0.7882], ["Be", 0.2184, 0.8274, 0.4146], ["Be", 0.8165, 0.2635, 0.1793], ["Be", 0.2693, 0.5267, 0.3743], ["O", 0.9363, 0.0875, 0.8819], ["O", 0.9484, 0.8736, 0.8226], ["O", 0.8398, 0.8514, 0.2294], ["Tm", 0.7628, 0.1532, 0.9554], ["Be", 0.6197, 0.9961, 0.2278], ["O", 0.6399, 0.9182, 0.6516], ["O", 0.8876, 0.6092, 0.5941], ["Tm", 0.0917, 0.1987, 0.0356], ["O", 0.362, 0.3685, 0.8888], ["O", 0.9577, 0.6266, 0.3758], ["O", 0.8184, 0.2795, 0.8134], ["Tm", 0.3228, 0.0762, 0.2337], ["O", 0.3269, 0.079, 0.6952], ["Be", 0.662, 0.5045, 0.4914], ["Tm", 0.8734, 0.6488, 0.1988], ["O", 0.5435, 0.5428, 0.8253], ["O", 0.6781, 0.9636, 0.3517], ["Tm", 0.983, 0.2116, 0.7125], ["Tm", 0.2739, 0.6994, 0.9194], ["O", 0.5209, 0.0903, 0.2682], ["O", 0.6872, 0.6243, 0.157], ["Tm", 0.9961, 0.6684, 0.7471], ["Tm", 0.2456, 0.1866, 0.549], ["Tm", 0.488, 0.8887, 0.0028], ["O", 0.8142, 0.56, 0.8114], ["O", 0.5646, 0.4381, 0.4132], ["O", 0.2251, 0.2896, 0.1545], ["O", 0.2078, 0.5668, 0.0498], ["O", 0.0902, 0.0686, 0.6151]]}, "run_times": ["r²SCAN and HSE06 on the channel's crystal in our DFT code (4 atoms): 11 s on 16 vCPUs (Intel Xeon).", "melt, quench and vibrations of the glass with PET-MAD, 6 runs (117 atoms): 2,082 to 2,470 s each on 4 vCPUs (AMD EPYC).", "r²SCAN relaxation of the glass in our DFT code, 6 runs (117 atoms): 96 to 357 s each on 16 vCPUs (AMD EPYC, Intel Xeon).", "levels of the glass in our DFT code, once with HSE06 and twice with dielectric-dependent PBE0, 6 runs (117 atoms): 217 to 625 s each on 16 vCPUs (AMD EPYC, Intel Xeon).", "melt and quench of the insulator on the channel with PET-MAD, 10 runs (303 atoms): 866 to 1,833 s each on 16 vCPUs (AMD EPYC, Intel Xeon).", "r²SCAN relaxation of the stack in our DFT code, 10 runs (393 atoms): 395 to 1,281 s each on 16 vCPUs (AMD EPYC, Intel Xeon)."]}